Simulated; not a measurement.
{"formula": "ZnWN2", "space_group": "P6_3mc", "property": "Seebeck coefficient against doping and temperature", "of": {"carriers": "electrons"}, "method": {"name": "Boltzmann equation at a constant relaxation time, on r²SCAN's bands with spin–orbit coupling", "program": "The DFT code and BoltzTraP2 26.3.1", "known_error": "In our tests on six undoped semimetals at 300 K, it had the wrong sign in four, and missed the measured coefficients by 9 to 177 μV/K. In later tests with the DFT code on ScAs and WSi₂, whose bands overlap by over 1 eV, it had the right signs, and missed their small coefficients by up to 7 μV/K. In our tests on 18 doped crystals with gaps under 1 eV in r²SCAN, it missed 76 measured coefficients by 24 μV/K in the median, and nine in ten by under 100. Our checks add no k-points between the lines that a note describes, so a value can occasionally be off by several times what they show, above all where many bands cross near an edge, as in a supercell."}, "notes": ["Each mass is that of one parabolic band with as many electrons and the same conductivity or Seebeck coefficient. Those are of the electrons alone, and count the undoped crystal's own among them.", "The values without an axis are for grains of all orientations side by side.", "While one sign of carrier conducts, the coefficient depends on how the relaxation time changes with energy, and not on its length. The second set of values has scattering in proportion to the density of states, which in doped crystals missed measurements by more, nearly always falling short, and sometimes had the wrong sign. Among undoped semimetals it had the measured sign in CoSi, NbP, NbAs, TaAs and ScAs, but on r²SCAN's bands not in Fe₂VAl.", "Doping only moves the Fermi level in the static crystal's bands, which is crude at 10²¹ per cm³. Phonon drag and polarons are left out, and whether the crystal can be so doped or so heated isn't calculated."], "caution": "Some of these results are doubtful; see the notes after them.", "values": {"net_doping_per_cm3": [1e+18, 1e+19, 1e+20, 1e+21], "seebeck_coefficient_microvolt_per_K": {"300 K": [-65, -81, -122, -47], "600 K": [-81, -91, -150, -88], "900 K": [-83, -90, -139, -119]}, "seebeck_coefficient_with_scattering_by_density_of_states_microvolt_per_K": {"300 K": [29, 19, -43, -27], "600 K": [40, 36, -8, -50], "900 K": [44, 42, 16, -64]}, "seebeck_coefficient_by_axis_microvolt_per_K": {"a": {"300 K": [-36, -53, -116, -47], "600 K": [-45, -56, -129, -87], "900 K": [-44, -51, -108, -116]}, "c": {"300 K": [-99, -112, -127, -48], "600 K": [-122, -131, -170, -90], "900 K": [-127, -133, -170, -120]}}, "conductivity_over_relaxation_time_1e18_per_ohm_m_s": {"300 K": [3.3, 3.5, 7.4, 59], "600 K": [6.5, 6.7, 9.6, 58], "900 K": [11, 11, 13, 56]}, "conductivity_over_relaxation_time_by_axis_1e18_per_ohm_m_s": {"a": {"300 K": [2.6, 2.7, 5.2, 40], "600 K": [5.2, 5.3, 7.0, 39], "900 K": [8.6, 8.6, 9.8, 38]}, "c": {"300 K": [4.6, 5.1, 12, 97], "600 K": [9.1, 9.5, 15, 95], "900 K": [15, 15, 20, 93]}}, "undoped_seebeck_coefficient_microvolt_per_K": {"300 K": -63, "600 K": -79, "900 K": -82}, "undoped_seebeck_coefficient_with_scattering_by_density_of_states_microvolt_per_K": {"300 K": 30, "600 K": 41, "900 K": 45}, "undoped_seebeck_coefficient_by_axis_microvolt_per_K": {"a": {"300 K": -33, "600 K": -43, "900 K": -44}, "c": {"300 K": -98, "600 K": -121, "900 K": -126}}, "undoped_conductivity_over_relaxation_time_1e18_per_ohm_m_s": {"300 K": 3.3, "600 K": 6.5, "900 K": 11}, "undoped_conductivity_over_relaxation_time_by_axis_1e18_per_ohm_m_s": {"a": {"300 K": 2.6, "600 K": 5.2, "900 K": 8.6}, "c": {"300 K": 4.6, "600 K": 9.1, "900 K": 15}}, "undoped_carriers_of_each_sign_per_cm3": {"300 K": 2.7e+19, "600 K": 5.6e+19, "900 K": 9.6e+19}, "fermi_level_above_the_conduction_band_bottom_eV": {"300 K": [0.01, 0.02, 0.07, 0.26], "600 K": [-0.01, 0.0, 0.05, 0.25], "900 K": [-0.03, -0.03, 0.01, 0.23]}, "conductivity_mass_in_electron_masses": {"300 K": [0.41, 0.41, 0.42, 0.48], "600 K": [0.44, 0.44, 0.44, 0.49], "900 K": [0.46, 0.46, 0.47, 0.51]}, "seebeck_mass_in_electron_masses": {"300 K": [1.1, 1.1, 1.2, 1.6], "600 K": [1.3, 1.4, 1.4, 1.6], "900 K": [1.5, 1.5, 1.5, 1.5]}, "highest_power_factor_over_relaxation_time_1e10_W_per_m_K2_s": {"300 K": 16, "600 K": 47, "900 K": 79}, "doping_at_that_power_factor_per_cm3": {"300 K": 4e+20, "600 K": 6e+20, "900 K": 9e+20}, "seebeck_coefficient_at_that_power_factor_microvolt_per_K": {"300 K": -82, "600 K": -112, "900 K": -123}, "with_a_coefficient_of_at_least_100_microvolt_per_K": {"highest_power_factor_over_relaxation_time_1e10_W_per_m_K2_s": {"300 K": 15}, "doping_at_that_power_factor_per_cm3": {"300 K": 2e+20}, "seebeck_coefficient_at_that_power_factor_microvolt_per_K": {"300 K": -101}}, "overlap_of_these_bands_eV": 0.07}, "structure": {"cell": {"a": 2.917, "c": 11.454}, "sites": [["Zn", "2b", "1/3", "2/3", 0], ["W", "2b", "1/3", "2/3", 0.23], ["N", "2b", "1/3", "2/3", 0.6132], ["N", "2b", "1/3", "2/3", 0.8362]], "relaxed_in": "r²SCAN", "starting_structure": "a guess, made by putting other elements into another crystal's structure, and relaxing or resizing it with learned potentials"}, "ground_state": {"method": "r²SCAN", "program": "dft", "energy_above_hull_meV_per_atom": 12, "magnetic_order": "none"}, "notes_on_the_results": {"notes": ["The undoped crystal's own electrons and holes change the coefficient by 10 μV/K or more up to 10²⁰ per cm³ at 300 K, up to 10²⁰ at 600 K and up to 10²⁰ at 900 K, and the second set's often at heavier doping and lower temperature too. Those values hang on the overlap, and on giving electrons and holes the same relaxation time. r²SCAN can close a real gap. HSE06 gives these bands a gap of 0.35 eV.", "The bands have an overlap of 0.07 eV, against a gap or overlap of under 0.05 eV without spin–orbit coupling. A narrow gap or an overlap can change much with the method, and these results with it.", "Within 0.3 eV of their bottom, the conduction bands have minima at a point near k = (0.15, 0.15, 0) (6 valleys, in one spin–orbit branch) and at a point near k = (0.15, 0.15, 0) (6 valleys, in one spin–orbit branch, 0.08 eV higher). Here k is in the reciprocal axes of the conventional cell. Valleys with a barrier of under 15 meV between them count as one. Where the coupling parts the spins, a valley that is named for a point may lie beside it. Where two bands cross, the interpolation can make the crossing look like a valley.", "The sums count the calculated bands' states within 1.2 eV of the band edges, with BoltzTraP2's limit on the Fermi function's argument (fd._FD_XMAX) set to 60. For the second set, our script finds the mean squared velocity at each energy in bins of 0.005 meV, on up to eight randomly shifted k-meshes.", "BoltzTraP2 interpolated the bands from 513 k-points that symmetry leaves distinct, and misses further points near the edges by about 2 meV. The crystal's lattice planes lie up to 11.5 Å apart, so each k-point near a band edge was put on a line of 16 across the zone, at right angles to those planes. As a check, the sums were repeated with lines of half as many, and with a Fourier series that is smoother from one line to the next, and on a coarser mesh of the interpolated bands, each time with other random shifts. That changes the given tables of Seebeck coefficients and conductivities by 4% or less, with a coefficient's size taken as at least 86 μV/K and at most 500.", "If the real crystal has a gap, even HSE06 may leave it too narrow or closed, since the structure was relaxed without one, which can move the bonds that set it.", "The undoped values hang on the overlap, and the coefficient above all on the assumption that electrons and holes have the same relaxation time. At 300, 600 and 900 K the two sets disagree even in its sign, so the bands alone don't settle it.", "The highest power factor is sought among the dopings of 10¹⁷ to 10²¹ per cm³ that give the coefficient the carriers' own sign, and leave the Fermi level within 0.5 eV of the overlap. At 300 K its coefficient is under 100 μV/K in size, so the carriers' own conduction of heat would leave a poor thermoelectric.", "The remaining notes are on the crystal's structure and ground state.", "The ground state's bands, in r²SCAN, touch or overlap only slightly, and that functional can close a real gap."]}, "run_times": {"this_property": ["r²SCAN+SOC single point with band energies, 3 runs (8 atoms, 784 k-points): from 15 s (bands at 63 k-points) to 22 s (bands at 115 k-points) on 16 vCPUs (AMD EPYC), summing to 52 s.", "r²SCAN+SOC single point with band energies, 2 runs (8 atoms, 784 k-points, bands at 159 k-points): 2.2 to 2.3 min each on 4 vCPUs (Intel Xeon).", "BoltzTraP2, band interpolation and Boltzmann transport, 4 runs (8 atoms, 8 bands): from 22 s (397 irreducible k-points) to 41 s (513 irreducible k-points) on 4 vCPUs (Intel Xeon), summing to 1.9 min.", "BoltzTraP2, band interpolation and search for valleys (8 atoms, 8 bands, 201 irreducible k-points): 4 s on 4 vCPUs (AMD EPYC).", "Together these used 39 vCPU-minutes."]}}